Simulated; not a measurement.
{"material": "amorphous Zr₅₈Ta₃₀Si₁₂ oxide", "nominal_atomic_percent": {"O": 68.25, "Si": 3.81, "Ta": 9.52, "Zr": 18.41}, "how_its_cells_were_made": "The learned potential PET-MAD-S 1.6 cooled 6 melts of about 104 atoms (starting temperature 4000 to 4500 K) at 88 to 99 K/ps, with its pressure corrected to DFT's, to 45% of their starting temperature, and then to 300 K in a few ps. VASP, in r²SCAN+rVV10 without spin, then relaxed each glass's atoms and volume at 0 K. Springs kept the hot anions from pairing. So fast a quench leaves more disorder than a real glass has, and the composition may really crystallise or unmix.", "cell": "Number 1 of 6. One cell's values scatter about the glass's.", "atoms_in_the_cell": {"O": 71, "Si": 4, "Ta": 10, "Zr": 19}, "structure": {"method": "A learned potential's quench, last relaxed in r²SCAN+rVV10 by our DFT code.", "cubic_cell_side_angstrom": 10.915, "positions_angstrom": {"O": [[6.58, 9.96, 0.19], [10.84, 5.77, 2.33], [2.39, 1.52, 4.58], [2.01, 1.51, 10.89], [5.62, 2.35, 5.84], [1.07, 7.68, 6.91], [8.35, 4.64, 3.33], [6.31, 4.12, 1.18], [2.63, 7.12, 3.8], [9.13, 1.68, 1.83], [10.15, 5.69, 5.55], [8.0, 7.05, 2.67], [8.47, 7.4, 7.31], [1.28, 4.06, 10.48], [6.87, 2.46, 8.52], [7.34, 10.06, 5.44], [0.59, 3.0, 2.15], [6.42, 7.12, 0.43], [4.61, 10.2, 9.72], [5.48, 5.49, 3.23], [9.38, 6.61, 10.88], [8.87, 1.07, 6.59], [6.02, 10.78, 7.68], [4.52, 2.01, 10.09], [3.57, 3.56, 4.95], [8.95, 4.25, 9.06], [0.55, 3.53, 4.8], [1.28, 6.98, 10.81], [4.36, 4.25, 7.87], [8.64, 7.72, 4.95], [3.86, 4.11, 0.68], [3.34, 2.26, 2.45], [2.48, 4.87, 3.0], [10.14, 3.19, 7.16], [0.25, 8.35, 4.79], [8.61, 8.81, 0.7], [7.75, 4.49, 5.92], [4.13, 0.2, 1.3], [4.65, 0.67, 4.48], [2.02, 5.42, 8.52], [3.13, 9.55, 6.15], [8.34, 2.29, 4.17], [9.28, 9.71, 2.94], [2.19, 9.56, 3.86], [10.34, 2.21, 9.77], [5.63, 8.22, 7.45], [6.19, 2.26, 2.93], [10.21, 10.74, 0.45], [0.08, 8.58, 9.15], [3.75, 6.78, 1.44], [3.42, 1.36, 6.83], [10.63, 0.11, 4.8], [0.58, 0.71, 7.13], [6.6, 5.63, 8.34], [2.49, 0.03, 8.66], [6.93, 1.54, 0.55], [9.69, 9.57, 6.86], [8.85, 4.13, 0.95], [8.15, 0.14, 9.06], [3.2, 7.94, 8.59], [7.56, 8.26, 9.32], [3.34, 6.75, 6.12], [0.55, 8.34, 2.07], [10.52, 6.17, 8.27], [1.83, 2.72, 8.32], [6.97, 10.57, 2.97], [1.09, 0.34, 2.39], [6.08, 7.87, 4.22], [4.44, 5.77, 9.9], [5.51, 5.58, 5.87], [1.86, 9.56, 0.13]], "Si": [[7.19, 8.47, 10.86], [3.94, 1.96, 5.38], [10.2, 0.13, 6.34], [2.01, 1.25, 7.68]], "Ta": [[0.23, 9.86, 3.37], [2.99, 10.87, 10.61], [2.19, 8.18, 5.36], [10.1, 7.35, 6.28], [7.85, 3.04, 2.25], [1.84, 3.16, 3.5], [9.15, 5.84, 1.7], [5.08, 5.71, 0.78], [1.44, 7.22, 8.9], [7.57, 8.89, 3.89]], "Zr": [[8.47, 6.19, 8.97], [7.67, 9.48, 7.58], [7.06, 5.97, 4.46], [9.57, 3.66, 5.32], [8.86, 2.08, 8.45], [4.93, 2.44, 1.21], [6.77, 1.05, 4.63], [6.2, 3.89, 7.2], [0.19, 4.15, 8.82], [4.28, 9.71, 7.76], [1.77, 6.62, 1.94], [8.22, 10.81, 1.26], [10.7, 8.75, 0.16], [3.91, 5.54, 4.48], [3.15, 0.26, 3.09], [0.15, 1.75, 0.69], [6.17, 0.72, 9.65], [4.66, 6.44, 7.83], [3.16, 3.89, 9.65]]}}, "density": {"method": "The volume that VASP's r²SCAN+rVV10 gave after the learned potential's quench.", "known_error": "It was 4% from the measured density (root mean square) in 45 oxide glasses and dense films.", "g_per_cm3": 6.12}, "thermal_conductivity": {"method": "Calculated by the harmonic theory of Allen and Feldman, in r²SCAN+rVV10 without spin, by our plane-wave PAW DFT code. That relaxed the cell's atoms again at its volume, to 0.003 eV/Å, and found its force constants by perturbation theory, at 500 eV and Γ. They were interpolated to 4×4×4 wavevectors, with the long-ranged forces of the Born charges. A mode's diffusivity sums its couplings to the others by the heat flux, and we gave that sum's delta function a Gaussian's standard deviation of 1.1 meV, which is four spacings of the lower half of the modes. The modes have Bose–Einstein statistics, and the structure is frozen at every temperature. Anharmonicity, the long free paths of sound waves, any electrons' heat and a film's interfaces are left out.", "known_error": "It usually reads low, and it failed its check on films. For about 55 bulk oxide glasses at room temperature, it gave a median 0.8 of the measured value, and 0.65 to 1.1 for eight in ten. About a quarter of those were measured as diffusivities, which we multiplied by our own heat capacities. For 19 oxide and nitride films the median was 0.8 too, but that range was 0.5 to 1.6, and it predicted the changes between one laboratory's films no better than assuming none. In–Zn and In–Ga–Zn oxides read 0.45 to 0.75, and no oxide of Hf or Zr could be checked. Other temperatures are nearly unchecked, and the cold values can be much lower still, as Si₃N₄'s was at 100 K.", "cautions": ["Some of these results are doubtful; see the notes after them."], "at_300_k_w_per_m_k": 0.892, "along_x_y_and_z_at_300_k_w_per_m_k": [0.922, 0.821, 0.934], "by_temperature_w_per_m_k": {"100 K": 0.429, "150 K": 0.603, "200 K": 0.732, "250 K": 0.825, "300 K": 0.892, "400 K": 0.978, "500 K": 1.03, "600 K": 1.06}, "notes_on_the_results": {"cautions": ["In this cell, some interpolated modes away from Γ are imaginary, and are left out."]}}, "dielectric_response": {"method": "Perturbation theory in r²SCAN+rVV10 by our DFT code, on a shifted 2×2×2 mesh, with the ions' part from the harmonic modes at Γ. One soft mode can dominate that part in a cell.", "known_error": "These weren't themselves checked against measurements. In 356 oxide cells both constants were a median 2% above those of a method in VASP, whose static constant erred by about 25% against measured oxides. That one was 1.6 to 1.8 times too high for five of nine films with much La or Zr, and only 0.4 to 0.6 of the four highest measured constants, those of Nb₂O₅, SrTa₂O₆, LaLuO₃ and a bismuth borate.", "electronic_dielectric_constant": 4.4, "static_dielectric_constant": 25.0, "mean_born_charges_e": {"O": -2.45, "Si": 3.8, "Ta": 5.9, "Zr": 5.24}}, "run_times": ["r²SCAN+rVV10 relaxation, perturbation theory with a field and Allen–Feldman sums in our DFT code (104 atoms): 567 s on 16 vCPUs (AMD EPYC)."]}